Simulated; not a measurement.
{"series": "Core levels after adsorption of AlMe2Cl on AlN(10-10)", "what_changes": "how the surface is ended", "about": "These values are gathered from the members' own records, and the series may have further members that aren't given here. A pair of members is compared in the methods that have both. The methods disagree on it if two put it in opposite orders, each by more than any stated margin, and it's otherwise too close to tell if one is within that margin. Signs are counted likewise. A percentage is null where the mean size is within the margin. Agreement between methods doesn't show that they're right.", "quantities": [{"quantity": "Al 2p3/2 binding energy from the clean face's vacuum level, in eV", "methods_and_checks": ["Plane-wave PAW DFT in VASP 6.6.1, as the difference of total energies with and without a core hole, corrected on a surface for the hole's periodic images. Each functional takes the same structure, which r²SCAN+rVV10 in our DFT code relaxed, mostly from a learned potential's proposal. Each element's binding energies are tied to one measured line, so the functionals' agreement on their size shows little, and it's their changes between members that test them. The runs have a frozen core, and on our test molecules r²SCAN's 2p shifts of Al, Si, P and S were on average 6 to 7% larger than all-electron PySCF's, by up to 0.6 eV, and some metals' were off by as large a share or more. A small shift whose initial- and final-state parts nearly cancel can be off by a larger one. A member with unlike atoms of an element gives the sort that its note names. Unless the quantity names an element, that atom can be of another element from one member to the next, as the one that binds comes first. Outside metals each face has its own zero, its vacuum level, so a change of binding energy between faces includes that of their potentials, and spectra wouldn't show it as it stands. Members can differ in their site and coverage, and their own records have the known errors."], "members": [{"member": "bare AlN(10-10)", "note": "2p3/2 of Al in AlMe2Cl, bonded to 2 C and Cl, and to N of the surface; its sort is unchecked against measurements", "r²SCAN": 79.53, "HSE06": 79.52, "PBEsol": 79.36}, {"member": "AlN(10-10), with one NH₂ on each top Al and one H on each top N", "note": "2p3/2 of Al in AlMe2Cl, bonded to 2 C and Cl, and to N of the surface; its sort is unchecked against measurements", "r²SCAN": 77.35, "HSE06": 77.29, "PBEsol": 77.19}, {"member": "AlN(10-10), with one OH on each top Al and one H on each top N", "note": "2p3/2 of Al in AlMe2Cl, bonded to 2 C and Cl, and to O of the surface; its sort is unchecked against measurements", "r²SCAN": 77.94, "HSE06": 77.89, "PBEsol": 77.78}], "agreement": {"margin": 0.1, "all methods": {"on_each_member's_sign": {"agree": 3, "disagree": 0}, "on_each_pair's_order": {"agree": 3, "disagree": 0}}, "HSE06 against r²SCAN": {"on_each_member's_sign": {"agree": 3, "disagree": 0}, "on_each_pair's_order": {"agree": 3, "disagree": 0}, "mean_difference": -0.04, "mean_absolute_difference_as_percent_of_the_mean_size": 0.1, "mean_absolute_difference_in_changes_between_members_as_percent_of_their_mean_size": 2.3}, "PBEsol against r²SCAN": {"on_each_member's_sign": {"agree": 3, "disagree": 0}, "on_each_pair's_order": {"agree": 3, "disagree": 0}, "mean_difference": -0.163, "mean_absolute_difference_as_percent_of_the_mean_size": 0.2, "mean_absolute_difference_in_changes_between_members_as_percent_of_their_mean_size": 0.5}}}, {"quantity": "shift from free AlMe2Cl's Al bonded to 2 C and Cl, in eV", "methods_and_checks": ["Plane-wave PAW DFT in VASP 6.6.1, as the difference of total energies with and without a core hole, corrected on a surface for the hole's periodic images. Each functional takes the same structure, which r²SCAN+rVV10 in our DFT code relaxed, mostly from a learned potential's proposal. Each element's binding energies are tied to one measured line, so the functionals' agreement on their size shows little, and it's their changes between members that test them. The runs have a frozen core, and on our test molecules r²SCAN's 2p shifts of Al, Si, P and S were on average 6 to 7% larger than all-electron PySCF's, by up to 0.6 eV, and some metals' were off by as large a share or more. A small shift whose initial- and final-state parts nearly cancel can be off by a larger one. A member with unlike atoms of an element gives the sort that its note names. Unless the quantity names an element, that atom can be of another element from one member to the next, as the one that binds comes first. Outside metals each face has its own zero, its vacuum level, so a change of binding energy between faces includes that of their potentials, and spectra wouldn't show it as it stands. Members can differ in their site and coverage, and their own records have the known errors."], "members": [{"member": "bare AlN(10-10)", "note": "2p3/2 of Al in AlMe2Cl, bonded to 2 C and Cl, and to N of the surface; counted from free AlMe2Cl's Al bonded to 2 C and Cl; its sort is unchecked against measurements", "r²SCAN": -0.92, "HSE06": -0.92, "PBEsol": -1.01}, {"member": "AlN(10-10), with one NH₂ on each top Al and one H on each top N", "note": "2p3/2 of Al in AlMe2Cl, bonded to 2 C and Cl, and to N of the surface; counted from free AlMe2Cl's Al bonded to 2 C and Cl; its sort is unchecked against measurements", "r²SCAN": -3.1, "HSE06": -3.14, "PBEsol": -3.17}, {"member": "AlN(10-10), with one OH on each top Al and one H on each top N", "note": "2p3/2 of Al in AlMe2Cl, bonded to 2 C and Cl, and to O of the surface; counted from free AlMe2Cl's Al bonded to 2 C and Cl; its sort is unchecked against measurements", "r²SCAN": -2.51, "HSE06": -2.54, "PBEsol": -2.58}], "agreement": {"margin": 0.1, "all methods": {"on_each_member's_sign": {"agree": 3, "disagree": 0}, "on_each_pair's_order": {"agree": 3, "disagree": 0}}, "HSE06 against r²SCAN": {"on_each_member's_sign": {"agree": 3, "disagree": 0}, "on_each_pair's_order": {"agree": 3, "disagree": 0}, "mean_difference": -0.0233, "mean_absolute_difference_as_percent_of_the_mean_size": 1.1, "mean_absolute_difference_in_changes_between_members_as_percent_of_their_mean_size": 1.8}, "PBEsol against r²SCAN": {"on_each_member's_sign": {"agree": 3, "disagree": 0}, "on_each_pair's_order": {"agree": 3, "disagree": 0}, "mean_difference": -0.0767, "mean_absolute_difference_as_percent_of_the_mean_size": 3.5, "mean_absolute_difference_in_changes_between_members_as_percent_of_their_mean_size": 0.9}}}, {"quantity": "Cl 2p3/2 binding energy from the clean face's vacuum level, in eV", "methods_and_checks": ["Plane-wave PAW DFT in VASP 6.6.1, as the difference of total energies with and without a core hole, corrected on a surface for the hole's periodic images. Each functional takes the same structure, which r²SCAN+rVV10 in our DFT code relaxed, mostly from a learned potential's proposal. Each element's binding energies are tied to one measured line, so the functionals' agreement on their size shows little, and it's their changes between members that test them. The runs have a frozen core, and on our test molecules r²SCAN's 2p shifts of Al, Si, P and S were on average 6 to 7% larger than all-electron PySCF's, by up to 0.6 eV, and some metals' were off by as large a share or more. A small shift whose initial- and final-state parts nearly cancel can be off by a larger one. A member with unlike atoms of an element gives the sort that its note names. Unless the quantity names an element, that atom can be of another element from one member to the next, as the one that binds comes first. Outside metals each face has its own zero, its vacuum level, so a change of binding energy between faces includes that of their potentials, and spectra wouldn't show it as it stands. Members can differ in their site and coverage, and their own records have the known errors."], "members": [{"member": "bare AlN(10-10)", "note": "2p3/2 of Cl in AlMe2Cl, bonded to Al, and to Al of the surface; its sort is unchecked against measurements", "r²SCAN": 204.83, "HSE06": 204.76, "PBEsol": 204.79}, {"member": "AlN(10-10), with one NH₂ on each top Al and one H on each top N", "note": "2p3/2 of Cl in AlMe2Cl, bonded to Al; its sort is unchecked against measurements", "r²SCAN": 202.98, "HSE06": 202.93, "PBEsol": 202.97}, {"member": "AlN(10-10), with one OH on each top Al and one H on each top N", "note": "2p3/2 of Cl in AlMe2Cl, bonded to Al; its sort is unchecked against measurements", "r²SCAN": 203.45, "HSE06": 203.42, "PBEsol": 203.43}], "agreement": {"margin": 0.1, "all methods": {"on_each_member's_sign": {"agree": 3, "disagree": 0}, "on_each_pair's_order": {"agree": 3, "disagree": 0}}, "HSE06 against r²SCAN": {"on_each_member's_sign": {"agree": 3, "disagree": 0}, "on_each_pair's_order": {"agree": 3, "disagree": 0}, "mean_difference": -0.05, "mean_absolute_difference_as_percent_of_the_mean_size": 0.0, "mean_absolute_difference_in_changes_between_members_as_percent_of_their_mean_size": 2.2}, "PBEsol against r²SCAN": {"on_each_member's_sign": {"agree": 3, "disagree": 0}, "on_each_pair's_order": {"agree": 3, "disagree": 0}, "mean_difference": -0.0233, "mean_absolute_difference_as_percent_of_the_mean_size": 0.0, "mean_absolute_difference_in_changes_between_members_as_percent_of_their_mean_size": 1.6}}}, {"quantity": "shift from free AlMe2Cl's Cl bonded to Al, in eV", "methods_and_checks": ["Plane-wave PAW DFT in VASP 6.6.1, as the difference of total energies with and without a core hole, corrected on a surface for the hole's periodic images. Each functional takes the same structure, which r²SCAN+rVV10 in our DFT code relaxed, mostly from a learned potential's proposal. Each element's binding energies are tied to one measured line, so the functionals' agreement on their size shows little, and it's their changes between members that test them. The runs have a frozen core, and on our test molecules r²SCAN's 2p shifts of Al, Si, P and S were on average 6 to 7% larger than all-electron PySCF's, by up to 0.6 eV, and some metals' were off by as large a share or more. A small shift whose initial- and final-state parts nearly cancel can be off by a larger one. A member with unlike atoms of an element gives the sort that its note names. Unless the quantity names an element, that atom can be of another element from one member to the next, as the one that binds comes first. Outside metals each face has its own zero, its vacuum level, so a change of binding energy between faces includes that of their potentials, and spectra wouldn't show it as it stands. Members can differ in their site and coverage, and their own records have the known errors."], "members": [{"member": "bare AlN(10-10)", "note": "2p3/2 of Cl in AlMe2Cl, bonded to Al, and to Al of the surface; counted from free AlMe2Cl's Cl bonded to Al; its sort is unchecked against measurements", "r²SCAN": -0.53, "HSE06": -0.56, "PBEsol": -0.58}, {"member": "AlN(10-10), with one NH₂ on each top Al and one H on each top N", "note": "2p3/2 of Cl in AlMe2Cl, bonded to Al; counted from free AlMe2Cl's Cl bonded to Al; its sort is unchecked against measurements", "r²SCAN": -2.37, "HSE06": -2.39, "PBEsol": -2.4}, {"member": "AlN(10-10), with one OH on each top Al and one H on each top N", "note": "2p3/2 of Cl in AlMe2Cl, bonded to Al; counted from free AlMe2Cl's Cl bonded to Al; its sort is unchecked against measurements", "r²SCAN": -1.9, "HSE06": -1.91, "PBEsol": -1.94}], "agreement": {"margin": 0.1, "all methods": {"on_each_member's_sign": {"agree": 3, "disagree": 0}, "on_each_pair's_order": {"agree": 3, "disagree": 0}}, "HSE06 against r²SCAN": {"on_each_member's_sign": {"agree": 3, "disagree": 0}, "on_each_pair's_order": {"agree": 3, "disagree": 0}, "mean_difference": -0.02, "mean_absolute_difference_as_percent_of_the_mean_size": 1.3, "mean_absolute_difference_in_changes_between_members_as_percent_of_their_mean_size": 1.1}, "PBEsol against r²SCAN": {"on_each_member's_sign": {"agree": 3, "disagree": 0}, "on_each_pair's_order": {"agree": 3, "disagree": 0}, "mean_difference": -0.04, "mean_absolute_difference_as_percent_of_the_mean_size": 2.5, "mean_absolute_difference_in_changes_between_members_as_percent_of_their_mean_size": 1.1}}}, {"quantity": "C 1s binding energy from the clean face's vacuum level, in eV", "methods_and_checks": ["Plane-wave PAW DFT in VASP 6.6.1, as the difference of total energies with and without a core hole, corrected on a surface for the hole's periodic images. Each functional takes the same structure, which r²SCAN+rVV10 in our DFT code relaxed, mostly from a learned potential's proposal. Each element's binding energies are tied to one measured line, so the functionals' agreement on their size shows little, and it's their changes between members that test them. The runs have a frozen core, and on our test molecules r²SCAN's 2p shifts of Al, Si, P and S were on average 6 to 7% larger than all-electron PySCF's, by up to 0.6 eV, and some metals' were off by as large a share or more. A small shift whose initial- and final-state parts nearly cancel can be off by a larger one. A member with unlike atoms of an element gives the sort that its note names. Unless the quantity names an element, that atom can be of another element from one member to the next, as the one that binds comes first. Outside metals each face has its own zero, its vacuum level, so a change of binding energy between faces includes that of their potentials, and spectra wouldn't show it as it stands. Members can differ in their site and coverage, and their own records have the known errors."], "members": [{"member": "bare AlN(10-10)", "note": "1s of C in AlMe2Cl, bonded to 3 H and Al, and to Al of the surface; its sort is unchecked against measurements", "r²SCAN": 289.3, "HSE06": 289.3, "PBEsol": 289.35}, {"member": "AlN(10-10), with one NH₂ on each top Al and one H on each top N", "note": "1s of C in AlMe2Cl, bonded to 3 H and Al; the mean of 1 at 287.41 and 1 at 287.60 in r²SCAN; its sort is unchecked against measurements", "r²SCAN": 287.5, "HSE06": 287.53, "PBEsol": 287.55}, {"member": "AlN(10-10), with one OH on each top Al and one H on each top N", "note": "1s of C in AlMe2Cl, bonded to 3 H and Al; its sort is unchecked against measurements", "r²SCAN": 287.84, "HSE06": 287.88, "PBEsol": 287.9}], "agreement": {"margin": 0.1, "all methods": {"on_each_member's_sign": {"agree": 3, "disagree": 0}, "on_each_pair's_order": {"agree": 3, "disagree": 0}}, "HSE06 against r²SCAN": {"on_each_member's_sign": {"agree": 3, "disagree": 0}, "on_each_pair's_order": {"agree": 3, "disagree": 0}, "mean_difference": 0.0233, "mean_absolute_difference_as_percent_of_the_mean_size": 0.0, "mean_absolute_difference_in_changes_between_members_as_percent_of_their_mean_size": 2.2}, "PBEsol against r²SCAN": {"on_each_member's_sign": {"agree": 3, "disagree": 0}, "on_each_pair's_order": {"agree": 3, "disagree": 0}, "mean_difference": 0.0533, "mean_absolute_difference_as_percent_of_the_mean_size": 0.0, "mean_absolute_difference_in_changes_between_members_as_percent_of_their_mean_size": 0.6}}}, {"quantity": "shift from free AlMe2Cl's C bonded to 3 H and Al, in eV", "methods_and_checks": ["Plane-wave PAW DFT in VASP 6.6.1, as the difference of total energies with and without a core hole, corrected on a surface for the hole's periodic images. Each functional takes the same structure, which r²SCAN+rVV10 in our DFT code relaxed, mostly from a learned potential's proposal. Each element's binding energies are tied to one measured line, so the functionals' agreement on their size shows little, and it's their changes between members that test them. The runs have a frozen core, and on our test molecules r²SCAN's 2p shifts of Al, Si, P and S were on average 6 to 7% larger than all-electron PySCF's, by up to 0.6 eV, and some metals' were off by as large a share or more. A small shift whose initial- and final-state parts nearly cancel can be off by a larger one. A member with unlike atoms of an element gives the sort that its note names. Unless the quantity names an element, that atom can be of another element from one member to the next, as the one that binds comes first. Outside metals each face has its own zero, its vacuum level, so a change of binding energy between faces includes that of their potentials, and spectra wouldn't show it as it stands. Members can differ in their site and coverage, and their own records have the known errors."], "members": [{"member": "bare AlN(10-10)", "note": "1s of C in AlMe2Cl, bonded to 3 H and Al, and to Al of the surface; counted from free AlMe2Cl's C bonded to 3 H and Al; its sort is unchecked against measurements", "r²SCAN": -0.6, "HSE06": -0.64, "PBEsol": -0.65}, {"member": "AlN(10-10), with one NH₂ on each top Al and one H on each top N", "note": "1s of C in AlMe2Cl, bonded to 3 H and Al; the mean of 1 at -2.50 and 1 at -2.31 in r²SCAN; counted from free AlMe2Cl's C bonded to 3 H and Al; its sort is unchecked against measurements", "r²SCAN": -2.41, "HSE06": -2.41, "PBEsol": -2.45}, {"member": "AlN(10-10), with one OH on each top Al and one H on each top N", "note": "1s of C in AlMe2Cl, bonded to 3 H and Al; counted from free AlMe2Cl's C bonded to 3 H and Al; its sort is unchecked against measurements", "r²SCAN": -2.07, "HSE06": -2.06, "PBEsol": -2.1}], "agreement": {"margin": 0.1, "all methods": {"on_each_member's_sign": {"agree": 3, "disagree": 0}, "on_each_pair's_order": {"agree": 3, "disagree": 0}}, "HSE06 against r²SCAN": {"on_each_member's_sign": {"agree": 3, "disagree": 0}, "on_each_pair's_order": {"agree": 3, "disagree": 0}, "mean_difference": -0.01, "mean_absolute_difference_as_percent_of_the_mean_size": 1.0, "mean_absolute_difference_in_changes_between_members_as_percent_of_their_mean_size": 2.8}, "PBEsol against r²SCAN": {"on_each_member's_sign": {"agree": 3, "disagree": 0}, "on_each_pair's_order": {"agree": 3, "disagree": 0}, "mean_difference": -0.04, "mean_absolute_difference_as_percent_of_the_mean_size": 2.4, "mean_absolute_difference_in_changes_between_members_as_percent_of_their_mean_size": 1.1}}}, {"quantity": "shift from the substrate's own line, of a surface atom that the species has changed, in eV", "methods_and_checks": ["Plane-wave PAW DFT in VASP 6.6.1, as the difference of total energies with and without a core hole, corrected on a surface for the hole's periodic images. Each functional takes the same structure, which r²SCAN+rVV10 in our DFT code relaxed, mostly from a learned potential's proposal. Each element's binding energies are tied to one measured line, so the functionals' agreement on their size shows little, and it's their changes between members that test them. The runs have a frozen core, and on our test molecules r²SCAN's 2p shifts of Al, Si, P and S were on average 6 to 7% larger than all-electron PySCF's, by up to 0.6 eV, and some metals' were off by as large a share or more. A small shift whose initial- and final-state parts nearly cancel can be off by a larger one. A member with unlike atoms of an element gives the sort that its note names. Unless the quantity names an element, that atom can be of another element from one member to the next, as the one that binds comes first. Outside metals each face has its own zero, its vacuum level, so a change of binding energy between faces includes that of their potentials, and spectra wouldn't show it as it stands. Members can differ in their site and coverage, and their own records have the known errors."], "members": [{"member": "bare AlN(10-10)", "note": "2p3/2 of surface Al bonded to 3 N, and to C of the species; its sort is unchecked against measurements", "r²SCAN": 0.78, "HSE06": 0.8, "PBEsol": 0.72}, {"member": "AlN(10-10), with one NH₂ on each top Al and one H on each top N", "note": "1s of surface N bonded to 2 H and Al, and to Al of the species; its sort is unchecked against measurements", "r²SCAN": 1.8, "HSE06": 1.78, "PBEsol": 1.65}], "agreement": {"margin": 0.1, "all methods": {"on_each_member's_sign": {"agree": 2, "disagree": 0}, "on_each_pair's_order": {"agree": 1, "disagree": 0}}, "HSE06 against r²SCAN": {"on_each_member's_sign": {"agree": 2, "disagree": 0}, "on_each_pair's_order": {"agree": 1, "disagree": 0}, "mean_difference": 0.0, "mean_absolute_difference_as_percent_of_the_mean_size": 1.6, "mean_absolute_difference_in_changes_between_members_as_percent_of_their_mean_size": 3.9}, "PBEsol against r²SCAN": {"on_each_member's_sign": {"agree": 2, "disagree": 0}, "on_each_pair's_order": {"agree": 1, "disagree": 0}, "mean_difference": -0.105, "mean_absolute_difference_as_percent_of_the_mean_size": 8.1, "mean_absolute_difference_in_changes_between_members_as_percent_of_their_mean_size": 8.8}}}]}